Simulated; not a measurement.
{"formula": "NiIrZn", "space_group": "C2/m", "property": "relaxed structure and formation energy", "method": {"name": "r²SCAN", "program": "dft", "known_error": "On alloys and other crystals with few anions or none in our tests, it missed measured formation enthalpies by 0.05 eV per atom and volumes by 1.5% on average. Its competing phases and elements may have used any of our builds. Put on one zero, their energies agreed within 0.13 meV per atom in nine of ten, but about one magnetic run in fifty ended in another state."}, "notes": ["A learned potential took the relaxation's first steps, and DFT finished it. No distortion of lower symmetry was looked for, except any that an order of spins or orbitals brings, so the crystal may be unstable against one.", "The values with spin–orbit coupling rest on a further run, with no atom moved. All the others leave it out.", "The hull is built from a list of measured and predicted phases of these elements, in the same method. Most of those were relaxed by a learned potential and then loosely by DFT, which in a few left the potential's cell as it was.", "In our tests the cohesive energies of 22 transition metals missed by 0.4 eV per atom on average, and a compound carries its elements' errors in proportion.", "The states at the Fermi level are averaged over about 0.1 eV.", "A label such as Ni1 counts that element's sites, in the structure's order.", "The formation energy is relative to ferromagnetic fcc Ni, fcc Ir and hcp Zn.", "Our list of phases has no other structure of this formula, so none was compared."], "values": {"formation_energy_eV_per_atom": -0.156, "energy_above_hull_meV_per_atom": 22, "cohesive_energy_eV_per_atom": 4.57, "band_gap_eV": 0.0, "states_at_fermi_level_per_eV_per_atom": 0.59, "unenhanced_sommerfeld_coefficient_mJ_per_K2_per_mol_of_atoms": 1.39, "density_g_per_cm3": 13.83, "volume_Å3_per_atom": 12.65, "magnetic_order": "none", "list_of_orders": [{"order": "spins opposed in all of the Ni2–Ni2 pairs at 4.44 Å (0.2 μB on Ni)", "energy_meV_per_magnetic_atom": -1.2}, {"order": "no moments", "energy_meV_per_magnetic_atom": 0}], "formation_energy_with_spin_orbit_eV_per_atom": -0.162, "band_gap_with_spin_orbit_eV": 0.0, "states_at_fermi_level_with_spin_orbit_per_eV_per_atom": 0.55, "dimensions_of_bonding": 3, "is_polar": false, "nearest_neighbours_Å": {"Ni–Ir": 2.57, "Ni–Zn": 2.57}, "neighbours": {"Ni1": "4 Zn at 2.57 Å, 6 Ir (4 at 2.61 and 2 at 2.68 Å) and 2 Ni at 2.63 Å [cuboctahedron]", "Ni2": "4 Ir at 2.57 Å, 6 Zn (4 at 2.61 and 2 at 2.68 Å) and 2 Ni at 2.63 Å [cuboctahedron]", "Ir": "5 Ni (2 at 2.57, 2 at 2.61 and 1 at 2.68 Å), 3 Ir (1 at 2.59 and 2 at 2.65 Å) and 4 Zn (2 at 2.62 and 2 at 2.63 Å) [cuboctahedron]", "Zn": "5 Ni (2 at 2.57, 2 at 2.61 and 1 at 2.68 Å), 3 Zn (1 at 2.59 and 2 at 2.66 Å) and 4 Ir (2 at 2.62 and 2 at 2.63 Å) [cuboctahedron]"}, "lowest_mixture_of_other_formulas": [{"formula": "NiIrZn2", "space_group": "P4/mmm", "share_of_atoms": 0.667, "formation_energy_eV_per_atom": -0.256, "structure_is_from": "Alexandria"}, {"formula": "NiIr", "space_group": "I4_1/amd", "share_of_atoms": 0.333, "formation_energy_eV_per_atom": -0.021, "structure_is_from": "Alexandria"}], "energy_above_that_mixture_meV_per_atom": 22}, "structure": {"cell": {"a": 4.535, "b": 7.941, "c": 4.444, "beta": 108.39}, "sites": [["Ni", "2a", 0, 0, 0], ["Ni", "2d", 0, 0.5, 0.5], ["Ir", "4g", 0, 0.3369, 0], ["Zn", "4h", 0, 0.1629, 0.5]], "relaxed_in": "r²SCAN", "before_relaxation": {"source": "a calculated one from the Alexandria database", "space_group": "C2/m", "cell": {"a": 4.592, "b": 8.005, "c": 4.511, "beta": 108.7}, "sites": [["Ni", "2a", 0, 0, 0], ["Ni", "2d", 0, 0.5, 0.5], ["Ir", "4g", 0, 0.3362, 0], ["Zn", "4h", 0, 0.1635, 0.5]]}}, "notes_on_the_results": {"notes": ["No state is clearly lower than this one, of those found from nine collinear starts. The list's distances and energies, per magnetic atom, are from rougher runs with fewer k-points, on the structure relaxed from parallel spins. With the two compared states relaxed and with the full k-points, the lowest of them lies 0.1 meV per magnetic atom below this state, which is too little to count. The atoms that count as magnetic here are half of the Ni."]}, "run_times": {"relaxation_and_ground_state": ["The learned potential PET-OMat, first guess at the structure, which DFT may not use (6 atoms): 11 s on 4 vCPUs (AMD EPYC).", "r²SCAN single point, 7 runs (6 atoms): from 14 s (5×5×5 k-mesh, spin-polarised) to 35 s (8×8×8 k-mesh, spin-polarised, light settings) on 4 vCPUs (AMD EPYC), summing to 2.8 min.", "r²SCAN single point, 11 runs (spin-polarised): from 13 s (12 atoms, 256 k-points, light settings) to 43 s (12 atoms, 672 k-points) on 16 vCPUs (AMD EPYC), summing to 4.5 min.", "r²SCAN relaxation, 3 runs (6 atoms): from 15 s (11×11×11 k-mesh, 4 steps) to 22 s (525 k-points, spin-polarised, 5 steps) on 16 vCPUs (AMD EPYC), summing to 59 s.", "r²SCAN single point with band energies (6 atoms, 600 k-points, bands at 766 k-points): 12 s on 16 vCPUs (AMD EPYC).", "r²SCAN single point with density of states (6 atoms, 294 k-points, 2,352-point k-mesh for the density of states): 8 s on 16 vCPUs (AMD EPYC).", "r²SCAN+SOC single point with density of states (6 atoms, 294 k-points, 2,352-point k-mesh for the density of states): 31 s on 16 vCPUs (AMD EPYC).", "Together these used 1.9 vCPU-hours."]}}